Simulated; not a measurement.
{"formula": "C9H10N2S", "space_group": "P-1", "property": "Bader charges", "method": {"name": "r²SCAN+rVV10, with Bader's analysis of the density", "program": "our DFT code", "known_error": "In our tests on over 100 crystals, our DFT code's and VASP's mean charges of an element differed by 0.01 e in the median, and by about 0.3 e at most, in perchlorates, where our DFT code's match a calculation with all the electrons."}, "notes": ["Sites are numbered by element in the order of the structure's list, and are given only where an element's atoms differ by 0.05 e or more.", "A Bader charge is not an oxidation state: in a salt it's usually smaller, and in an alloy it also counts how the atoms share the space.", "Our own script averages the atoms' charges, and gives any maximum of the density on a bond between two like atoms of a non-metal or metalloid to those atoms.", "The remaining notes are on the crystal's structure and ground state.", "In a crystal of molecules, the gap in r²SCAN+rVV10 was typically 35 to 45% narrower than by G₀W₀ in our tests."], "structure": {"cell": {"a": 6.698, "b": 6.986, "c": 9.426, "alpha": 89.45, "beta": 86.11, "gamma": 65.29}, "sites": [["C", "2i", 0.0052, 0.2544, 0.1767], ["C", "2i", 0.0062, 0.7426, 0.5577], ["C", "2i", 0.0754, 0.7765, 0.3204], ["C", "2i", 0.1364, 0.1901, 0.7102], ["C", "2i", 0.1697, 0.6839, 0.9289], ["C", "2i", 0.2089, 0.2295, 0.4614], ["C", "2i", 0.2801, 0.194, 0.5977], ["C", "2i", 0.3388, 0.6279, 0.6938], ["C", "2i", 0.3837, 0.5479, 0.8437], ["H", "2i", 0.1279, 0.6053, 0.019], ["H", "2i", 0.194, 0.7789, 0.2367], ["H", "2i", 0.1734, 0.8293, 0.9697], ["H", "2i", 0.1873, 0.1623, 0.8183], ["H", "2i", 0.3146, 0.2352, 0.3715], ["H", "2i", 0.38, 0.7618, 0.6732], ["H", "2i", 0.4218, 0.5096, 0.6103], ["H", "2i", 0.4133, 0.3817, 0.8491], ["H", "2i", 0.4475, 0.1692, 0.6156], ["H", "2i", 0.4739, 0.4343, 0.1202], ["N", "2i", 0.0969, 0.7038, 0.6913], ["N", "2i", 0.1468, 0.7439, 0.451], ["S", "2i", 0.2726, 0.1434, 0.1252]], "relaxed_in": "r²SCAN+rVV10", "starting_structure": "a measured one from the Crystallography Open Database"}, "values": {"mean_charges_e": {"C": 0.21, "H": 0.06, "N": -1.29, "S": 0.04}, "charges_of_unlike_sites_e": {"C1": 0.17, "C2": 0.97, "C3": 0.55, "C4": -0.05, "C5": 0.0, "C6": 0.0, "C7": -0.04, "C8": 0.31, "C9": 0.01, "H1": 0.05, "H2": 0.06, "H3": 0.06, "H4": 0.08, "H5": 0.1, "H6": 0.04, "H7": 0.07, "H8": 0.02, "H9": 0.08, "H10": 0.04}, "mean_basin_volumes_Å3": {"C": 9.2, "H": 6.0, "N": 12.9, "S": 31.2}}, "ground_state": {"method": "r²SCAN+rVV10", "program": "our DFT code", "energy_above_hull_meV_per_atom": 184, "magnetic_order": "none"}, "notes_on_the_results": {"notes": ["The remaining notes are on the crystal's structure and ground state.", "Its volume ends 8% smaller than in the measured structure from which it began. The calculation leaves out thermal and zero-point expansion."]}, "run_times": {"this_property": ["Our DFT code, r²SCAN+rVV10 single point with Bader charges (44 atoms, 100 k-points): 29 s on 16 vCPUs (Intel Xeon)."]}}